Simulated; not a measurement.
{"material": "AuGa on InP(001)", "family": "metallic compounds on III–V and II–VI semiconductors", "design": {"semiconductor": "InP", "face": "(001)", "contact": "AuGa"}, "name": "AuGa on InP(001)", "semiconductor": "InP", "semiconductor_face": "(001)", "contact": "AuGa", "contact_structure": "relaxed from COD 9008926", "contact_space_group": "Pnma", "spin": "none, so any magnetic order is left out", "terminating_element": null, "segregated_element": null, "method": "Periodic cells of alternating semiconductor and contact, each with two interfaces and its own orientation of the contact, which takes the strain. The learned potential PET-MAD chose each cell's endings and arrangement. Our DFT code then relaxed all but the semiconductor's middle in r²SCAN (PAW, 480 eV). A barrier joins r²SCAN's Fermi level to the bulk's HSE06 band edges through the electrostatic potential in that middle, with spin–orbit coupling in the valence edge. It and the interface energy are means of the cell's two interfaces. The interface energy is against the bulk semiconductor and the strained contact, whose strain energy is the learned potential's, at the chemical potentials given, which are in the middle of any range that is left free, and against the pure element for any added atoms. That with no reservoir has each cell at the potentials that favour it least, of those that the two crystals allow. A relaxation has settled once its forces are under 0.12 eV/Å and the next step promises under 0.03 eV, or once they are under 0.35 eV/Å and two steps have gained under 0.03 eV.", "check_against_measurements": {"summary": "This method failed its comparison with measurements on such contacts. Against 47 published barriers of cleanly laid contacts on III–V crystals, nearly all pure metals and two on an antimony-covered face, it was 0.30 eV off (root mean square), and 0.19 eV too low on average. The difference between two contacts on one crystal was 0.22 eV off, which is worse than the 0.17 eV of predicting none, though the difference between two semiconductors under one metal did beat that. These compounds, the ordered alloys and interface energies are unchecked. So these values are this method's, and aren't known to be a real contact's.", "properties": {}}, "notes": ["every interface is clean and at 0 K; the search lets the outer 3 to 4 Å of each crystal mix, which for a reactive metal can take up most or all of the contact, as that may be only 11 Å thick", "the search is short and can miss the lowest arrangement, and the barriers have no image lowering or band bending", "the k-mesh is shifted to leave out the zone's centre, so states at a band's very edge aren't sampled; a negative barrier means that the Fermi level lies in the band, and its size is rough", "VASP supplied the band edges' small steps from the k-mesh to the true extrema, and the spin–orbit shift"], "caution": "Some of these results are doubtful; see the notes after them.", "electron_barrier_eV": 0.47, "hole_barrier_eV": 0.87, "hse06_band_gap_eV": 1.34, "interface_energy_J_per_m2": 0.66, "interface_energy_with_no_reservoir_J_per_m2": 0.83, "values_are": "means over the cells", "cells_without_a_result": 0, "barrier_standard_error_eV": 0.07, "barrier_standard_error_is": "from the 0.14 eV by which such a contact's cells usually scatter", "chemical_potentials_against_the_elements_eV": {"In": -0.38, "P": -0.38, "Au": -0.22, "Ga": -0.22}, "cells": [{"contact_face": "(001)", "contact_strains_percent": [-1.1, -5.3], "area_angstrom2": 104.6, "formula": "Au40Ga43In48P54", "electron_barrier_eV": 0.35, "hole_barrier_eV": 0.99, "interface_energy_J_per_m2": 0.65, "k_mesh": [4, 2, 1], "largest_force_eV_per_angstrom": 0.071, "relaxation_settled": true, "thickest_mixed_layer_angstrom": 0.0, "contact_atoms": 83, "contact_atoms_over_3.6_angstrom_from_the_semiconductors": 62, "structure_from_the_learned_potential": {"lattice_angstrom": [[4.174, 8.349, 0.0], [-8.349, 8.349, 0.0], [0.492, -5.731, 40.02]], "species": ["Au", "Au", "Au", "Au", "Au", "Au", "Au", "Au", "Ga", "Ga", "Ga", "Ga", "Ga", "Ga", "Au", "Ga", "Au", "Ga", "P", "P", "P", "P", "P", "P", "In", "In", "In", "In", "In", "In", "P", "P", "P", "P", "P", "P", "In", "In", "In", "In", "In", "In", "P", "P", "P", "P", "P", "P", "In", "In", "In", "In", "In", "In", "P", "P", "P", "P", "P", "P", "In", "In", "In", "In", "In", "In", "P", "P", "P", "P", "P", "P", "In", "In", "In", "In", "In", "In", "P", "P", "P", "P", "P", "P", "In", "In", "In", "In", "In", "In", "P", "P", "P", "P", "P", "P", "In", "In", "In", "In", "In", "In", "P", "P", "P", "P", "P", "P", "In", "In", "In", "In", "In", "In", "P", "P", "P", "P", "P", "P", "Ga", "Au", "Ga", "Ga", "Ga", "Au", "Ga", "Au", "Au", "Au", "Au", "Au", "Au", "Au", "Au", "Ga", "Ga", "Ga", "Ga", "Ga", "Ga", "Ga", "Ga", "Ga", "Ga", "Au", "Au", "Au", "Au", "Au", "Au", "Au", "Au", "Au", "Au", "Ga", "Ga", "Ga", "Ga", "Ga", "Ga", "Ga", "Ga", "Ga", "Ga", "Au", "Au", "Au", "Au", "Au", "Au", "Au", "Au", "Au", "Au", "Ga", "Ga", "Ga", "Ga", "Ga", "Ga", "Ga", "Ga", "Ga", "Ga"], "cartesian_positions_angstrom": [[-7.586, 8.789, -15.592], [-0.072, 3.99, -15.529], [-1.62, 8.296, -14.998], [-2.711, 12.812, -14.998], [-3.861, 10.238, -14.969], [-2.92, 3.439, -15.102], [2.023, 8.049, -14.977], [-5.781, 13.285, -14.784], [-1.154, 10.813, -14.373], [-1.953, 5.809, -14.659], [-5.953, 6.774, -14.406], [-4.322, 15.346, -13.817], [-0.892, 1.813, -14.121], [0.221, 8.176, -13.201], [-0.066, 12.395, -12.601], [0.657, 4.403, -13.057], [-4.325, 8.268, -13.11], [-4.259, 12.473, -12.904], [-0.009, 10.136, -11.826], [0.043, 6.295, -11.798], [0.008, 2.375, -11.957], [-4.171, 10.371, -11.894], [-4.178, 6.268, -11.846], [-4.123, 14.466, -11.639], [-2.051, 2.181, -10.413], [-2.101, 6.271, -10.352], [-2.105, 10.376, -10.354], [-6.27, 10.392, -10.417], [2.091, 6.287, -10.252], [-6.165, 6.249, -10.26], [2.124, 8.431, -8.889], [2.071, 4.132, -8.881], [-2.092, 8.328, -8.838], [-6.267, 8.367, -8.853], [-2.103, 4.196, -8.858], [-2.079, 12.466, -8.862], [0.0, 0.01, -7.37], [-0.006, 4.172, -7.385], [0.024, 8.365, -7.401], [-0.008, 12.509, -7.369], [-4.179, 8.353, -7.368], [-4.18, 12.506, -7.398], [-0.001, 2.092, -5.899], [0.007, 6.27, -5.922], [0.005, 10.428, -5.899], [-4.18, 6.255, -5.908], [-4.174, 10.437, -5.9], [-4.174, 14.601, -5.921], [-6.262, 6.262, -4.428], [-6.262, 10.436, -4.428], [2.087, 6.262, -4.428], [-2.087, 2.087, -4.428], [-2.087, 6.262, -4.428], [-2.087, 10.436, -4.428], [-6.262, 8.349, -2.952], [2.087, 4.174, -2.952], [2.087, 8.349, -2.952], [-2.087, 4.174, -2.952], [-2.087, 8.349, -2.952], [-2.087, 12.524, -2.952], [0.0, 12.524, -1.476], [-4.174, 8.349, -1.476], [-4.174, 12.524, -1.476], [0.0, 0.0, -1.476], [0.0, 4.174, -1.476], [0.0, 8.349, -1.476], [-4.174, 6.262, 0.0], [-4.174, 10.436, 0.0], [-4.174, 14.611, 0.0], [0.0, 2.087, 0.0], [0.0, 6.262, 0.0], [0.0, 10.436, 0.0], [-2.087, 2.087, 1.476], [-2.087, 6.262, 1.476], [-2.087, 10.436, 1.476], [-2.087, 14.611, 1.476], [-6.262, 10.436, 1.476], [2.087, 6.262, 1.476], [-2.087, 4.174, 2.952], [-2.087, 8.349, 2.952], [-2.087, 12.524, 2.952], [-6.262, 8.349, 2.952], [2.087, 4.174, 2.952], [2.087, 8.349, 2.952], [0.0, 0.0, 4.428], [0.0, 4.174, 4.428], [0.0, 8.349, 4.428], [-4.174, 4.174, 4.428], [-4.174, 8.349, 4.428], [-4.174, 12.524, 4.428], [-0.03, 2.087, 5.91], [-0.014, 6.263, 5.91], [0.003, 10.433, 5.899], [-4.146, 6.26, 5.905], [-4.155, 10.434, 5.902], [-4.181, 14.613, 5.912], [-2.071, 14.6, 7.351], [-6.264, 10.441, 7.333], [2.069, 6.295, 7.383], [-2.115, 2.117, 7.408], [-2.081, 6.246, 7.422], [-2.069, 10.4, 7.386], [-2.015, 12.506, 8.821], [2.048, 4.174, 8.807], [-6.229, 8.352, 8.8], [2.03, 8.379, 8.886], [-2.074, 8.331, 8.911], [-2.111, 4.178, 8.933], [-4.158, 12.483, 10.164], [0.016, 0.076, 10.232], [0.005, 4.132, 10.365], [-4.188, 8.32, 10.346], [-0.021, 8.383, 10.456], [-4.191, 4.19, 10.449], [-4.15, 14.61, 11.582], [-4.186, 10.462, 11.74], [0.1, 2.042, 11.854], [0.111, 6.224, 11.859], [-0.079, 10.465, 11.98], [-4.344, 6.305, 11.916], [2.243, 5.922, 12.785], [-1.984, 2.128, 12.986], [-2.224, 10.723, 13.055], [-6.196, 10.56, 13.067], [-6.457, 6.322, 13.025], [-3.346, 6.317, 14.125], [-0.772, 5.82, 14.097], [-2.185, 12.768, 14.635], [-5.804, 8.378, 14.54], [2.054, 4.235, 14.641], [0.201, 11.054, 14.79], [-4.375, 16.44, 14.405], [-0.738, 3.465, 15.219], [1.425, 7.167, 14.982], [-2.531, 10.105, 15.497], [-4.333, 14.01, 15.429], [2.108, 9.528, 15.709], [-2.921, 4.749, 16.059], [-3.714, 7.852, 16.096], [-5.04, 10.614, 15.738], [-0.559, 10.857, 17.209], [-1.633, 13.846, 16.871], [-7.282, 8.363, 16.783], [1.116, 3.882, 17.016], [-0.376, 7.101, 16.724], [-2.004, 8.663, 17.929], [-3.08, 11.618, 17.938], [-3.927, 14.508, 17.925], [-0.506, 1.867, 17.765], [-1.204, 4.953, 18.005], [-5.048, 7.431, 18.418], [-5.903, 10.184, 18.183], [1.453, 6.066, 18.431], [0.972, 8.999, 18.197], [0.099, 12.951, 18.628], [-3.701, 9.66, 19.59], [-5.178, 12.563, 19.112], [3.118, 7.985, 19.232], [-2.154, 2.933, 19.416], [-2.648, 6.685, 19.507], [-0.696, 9.08, 20.241], [-1.907, 12.165, 20.158], [-2.945, 15.033, 20.313], [0.734, 2.115, 20.165], [-0.316, 5.465, 20.48], [0.328, 11.308, 21.312], [-4.647, 5.97, 21.26], [-5.693, 8.801, 20.998], [1.884, 4.264, 21.28], [1.212, 7.527, 21.135], [-2.48, 10.139, 21.855], [-3.323, 13.126, 22.072], [3.925, 8.537, 21.703], [-0.875, 3.265, 21.909], [-1.626, 7.285, 21.997], [-3.966, 7.998, 22.92], [-4.92, 10.921, 22.526], [2.919, 6.218, 22.56], [1.842, 9.659, 22.842], [-2.64, 5.003, 22.666], [-0.382, 10.918, 23.805], [-1.402, 13.672, 23.811], [-6.8, 8.85, 23.495], [0.93, 3.866, 23.738], [0.137, 7.809, 23.844]]}, "structure_relaxed_in_r2scan": {"lattice_angstrom": [[4.174, 8.349, 0.0], [-8.349, 8.349, 0.0], [0.506, -5.731, 40.066]], "species": ["Au", "Au", "Au", "Au", "Au", "Au", "Au", "Au", "Ga", "Ga", "Ga", "Ga", "Ga", "Ga", "Au", "Ga", "Au", "Ga", "P", "P", "P", "P", "P", "P", "In", "In", "In", "In", "In", "In", "P", "P", "P", "P", "P", "P", "In", "In", "In", "In", "In", "In", "P", "P", "P", "P", "P", "P", "In", "In", "In", "In", "In", "In", "P", "P", "P", "P", "P", "P", "In", "In", "In", "In", "In", "In", "P", "P", "P", "P", "P", "P", "In", "In", "In", "In", "In", "In", "P", "P", "P", "P", "P", "P", "In", "In", "In", "In", "In", "In", "P", "P", "P", "P", "P", "P", "In", "In", "In", "In", "In", "In", "P", "P", "P", "P", "P", "P", "In", "In", "In", "In", "In", "In", "P", "P", "P", "P", "P", "P", "Ga", "Au", "Ga", "Ga", "Ga", "Au", "Ga", "Au", "Au", "Au", "Au", "Au", "Au", "Au", "Au", "Ga", "Ga", "Ga", "Ga", "Ga", "Ga", "Ga", "Ga", "Ga", "Ga", "Au", "Au", "Au", "Au", "Au", "Au", "Au", "Au", "Au", "Au", "Ga", "Ga", "Ga", "Ga", "Ga", "Ga", "Ga", "Ga", "Ga", "Ga", "Au", "Au", "Au", "Au", "Au", "Au", "Au", "Au", "Au", "Au", "Ga", "Ga", "Ga", "Ga", "Ga", "Ga", "Ga", "Ga", "Ga", "Ga"], "cartesian_positions_angstrom": [[-7.575, 8.742, -15.657], [-0.128, 4.049, -15.484], [-1.616, 8.304, -14.996], [-2.734, 12.805, -14.958], [-3.876, 10.251, -15.002], [-2.942, 3.427, -15.14], [2.022, 8.083, -14.971], [-5.775, 13.207, -14.793], [-1.172, 10.828, -14.413], [-2.028, 5.828, -14.651], [-5.993, 6.793, -14.442], [-4.352, 15.278, -13.854], [-0.814, 1.796, -14.158], [0.237, 8.206, -13.189], [-0.061, 12.394, -12.578], [0.714, 4.403, -13.023], [-4.373, 8.281, -13.124], [-4.298, 12.454, -12.857], [0.005, 10.155, -11.819], [0.048, 6.309, -11.798], [0.026, 2.359, -11.974], [-4.172, 10.353, -11.867], [-4.178, 6.276, -11.862], [-4.121, 14.471, -11.646], [-2.033, 2.18, -10.415], [-2.096, 6.278, -10.363], [-2.095, 10.379, -10.348], [-6.268, 10.378, -10.405], [2.096, 6.297, -10.253], [-6.161, 6.256, -10.268], [2.125, 8.433, -8.877], [2.07, 4.132, -8.883], [-2.088, 8.328, -8.839], [-6.262, 8.363, -8.838], [-2.099, 4.201, -8.866], [-2.077, 12.475, -8.863], [0.001, 0.006, -7.364], [-0.002, 4.173, -7.391], [0.026, 8.364, -7.4], [-0.005, 12.509, -7.377], [-4.172, 8.354, -7.366], [-4.184, 12.507, -7.404], [-0.001, 2.096, -5.897], [0.006, 6.269, -5.918], [0.004, 10.43, -5.897], [-4.178, 6.255, -5.906], [-4.173, 10.44, -5.897], [-4.176, 14.598, -5.915], [-6.262, 6.262, -4.428], [-6.262, 10.436, -4.428], [2.087, 6.262, -4.428], [-2.087, 2.087, -4.428], [-2.087, 6.262, -4.428], [-2.087, 10.436, -4.428], [-6.262, 8.349, -2.952], [2.087, 4.174, -2.952], [2.087, 8.349, -2.952], [-2.087, 4.174, -2.952], [-2.087, 8.349, -2.952], [-2.087, 12.524, -2.952], [0.0, 12.524, -1.476], [-4.174, 8.349, -1.476], [-4.174, 12.524, -1.476], [0.0, 0.0, -1.476], [0.0, 4.174, -1.476], [0.0, 8.349, -1.476], [-4.174, 6.262, 0.0], [-4.174, 10.436, 0.0], [-4.174, 14.611, 0.0], [0.0, 2.087, 0.0], [0.0, 6.262, 0.0], [0.0, 10.436, 0.0], [-2.087, 2.087, 1.476], [-2.087, 6.262, 1.476], [-2.087, 10.436, 1.476], [-2.087, 14.611, 1.476], [-6.262, 10.436, 1.476], [2.087, 6.262, 1.476], [-2.087, 4.174, 2.952], [-2.087, 8.349, 2.952], [-2.087, 12.524, 2.952], [-6.262, 8.349, 2.952], [2.087, 4.174, 2.952], [2.087, 8.349, 2.952], [0.0, 0.0, 4.428], [0.0, 4.174, 4.428], [0.0, 8.349, 4.428], [-4.174, 4.174, 4.428], [-4.174, 8.349, 4.428], [-4.174, 12.524, 4.428], [-0.028, 2.088, 5.904], [-0.014, 6.262, 5.91], [0.001, 10.435, 5.898], [-4.151, 6.259, 5.906], [-4.156, 10.437, 5.896], [-4.185, 14.613, 5.91], [-2.077, 14.6, 7.357], [-6.263, 10.439, 7.332], [2.069, 6.293, 7.389], [-2.111, 2.114, 7.404], [-2.081, 6.246, 7.422], [-2.073, 10.406, 7.384], [-2.02, 12.507, 8.828], [2.049, 4.169, 8.808], [-6.234, 8.356, 8.799], [2.031, 8.383, 8.88], [-2.078, 8.338, 8.895], [-2.108, 4.172, 8.933], [-4.162, 12.478, 10.176], [0.014, 0.079, 10.231], [0.009, 4.132, 10.371], [-4.187, 8.321, 10.338], [-0.025, 8.382, 10.438], [-4.19, 4.184, 10.454], [-4.151, 14.619, 11.584], [-4.218, 10.451, 11.751], [0.097, 2.04, 11.864], [0.129, 6.236, 11.842], [-0.118, 10.452, 11.969], [-4.348, 6.31, 11.895], [2.252, 5.935, 12.786], [-2.031, 2.141, 12.892], [-2.252, 10.737, 13.042], [-6.21, 10.583, 13.087], [-6.448, 6.333, 13.007], [-3.377, 6.294, 14.109], [-0.751, 5.83, 14.072], [-2.153, 12.776, 14.61], [-5.774, 8.39, 14.554], [2.029, 4.246, 14.634], [0.216, 11.068, 14.781], [-4.335, 16.397, 14.422], [-0.744, 3.442, 15.118], [1.461, 7.22, 14.958], [-2.478, 10.115, 15.511], [-4.314, 13.95, 15.447], [2.133, 9.563, 15.741], [-2.867, 4.747, 16.037], [-3.661, 7.861, 16.069], [-4.992, 10.654, 15.747], [-0.567, 10.884, 17.221], [-1.668, 13.796, 16.896], [-7.228, 8.365, 16.801], [1.024, 3.9, 16.981], [-0.426, 7.051, 16.594], [-1.984, 8.606, 17.926], [-3.094, 11.64, 17.944], [-3.969, 14.574, 17.926], [-0.491, 1.844, 17.78], [-1.213, 5.006, 18.024], [-5.037, 7.455, 18.371], [-5.907, 10.241, 18.172], [1.445, 6.115, 18.324], [0.943, 8.986, 18.136], [0.149, 12.977, 18.589], [-3.688, 9.666, 19.563], [-5.221, 12.614, 19.084], [3.071, 8.004, 19.293], [-2.106, 2.976, 19.417], [-2.671, 6.682, 19.599], [-0.679, 9.031, 20.252], [-1.824, 12.113, 20.145], [-2.923, 15.064, 20.299], [0.744, 2.109, 20.193], [-0.276, 5.496, 20.463], [0.406, 11.257, 21.33], [-4.714, 5.896, 21.267], [-5.64, 8.798, 21.036], [1.91, 4.264, 21.306], [1.228, 7.532, 21.217], [-2.477, 10.113, 21.847], [-3.386, 13.059, 21.987], [3.961, 8.541, 21.753], [-0.855, 3.292, 21.936], [-1.603, 7.275, 22.043], [-3.98, 7.898, 22.95], [-4.931, 10.898, 22.579], [2.97, 6.222, 22.575], [1.879, 9.663, 22.903], [-2.656, 5.01, 22.667], [-0.35, 10.922, 23.852], [-1.492, 13.63, 23.82], [-6.758, 8.852, 23.556], [0.899, 3.848, 23.781], [0.118, 7.838, 23.905]]}}, {"contact_face": "(010)", "contact_strains_percent": [6.6, 4.0], "area_angstrom2": 87.1, "formula": "Au36Ga36In40P39", "electron_barrier_eV": 0.57, "hole_barrier_eV": 0.77, "interface_energy_J_per_m2": 0.62, "k_mesh": [4, 4, 1], "largest_force_eV_per_angstrom": 0.063, "relaxation_settled": true, "thickest_mixed_layer_angstrom": 0.0, "contact_atoms": 72, "contact_atoms_over_3.6_angstrom_from_the_semiconductors": 55, "structure_from_the_learned_potential": {"lattice_angstrom": [[4.174, 8.349, 0.0], [-8.349, 4.174, 0.0], [-1.665, 0.102, 38.989]], "species": ["Au", "Au", "Ga", "Ga", "Au", "Ga", "Au", "Ga", "Ga", "Au", "Au", "Ga", "Au", "Ga", "Ga", "Ga", "Au", "P", "P", "P", "P", "In", "In", "In", "In", "In", "P", "P", "P", "P", "P", "In", "In", "In", "In", "In", "P", "P", "P", "P", "P", "In", "In", "In", "In", "In", "P", "P", "P", "P", "P", "In", "In", "In", "In", "In", "P", "P", "P", "P", "P", "In", "In", "In", "In", "In", "P", "P", "P", "P", "P", "In", "In", "In", "In", "In", "P", "P", "P", "P", "P", "In", "In", "In", "In", "In", "P", "P", "P", "P", "P", "In", "In", "In", "In", "In", "Ga", "Ga", "Ga", "Au", "Au", "Au", "Au", "Ga", "Ga", "Ga", "Au", "Au", "Au", "Ga", "Au", "Ga", "Ga", "Ga", "Ga", "Au", "Au", "Au", "Au", "Ga", "Ga", "Ga", "Ga", "Au", "Au", "Au", "Au", "Ga", "Ga", "Ga", "Ga", "Au", "Au", "Au", "Au", "Ga", "Ga", "Ga", "Ga", "Au", "Au", "Au", "Au", "Ga", "Ga", "Ga", "Ga", "Au", "Au", "Au", "Au"], "cartesian_positions_angstrom": [[-4.094, 10.208, -15.478], [-4.583, 2.457, -15.454], [-1.945, 8.711, -15.348], [-0.106, 1.69, -15.264], [-1.944, 3.344, -14.606], [1.86, 7.093, -15.108], [1.494, 4.491, -15.117], [-2.63, 5.771, -14.475], [-5.78, 6.553, -14.274], [-6.677, 4.12, -14.446], [1.237, 8.618, -13.252], [-3.866, 8.828, -13.264], [-1.405, 7.67, -13.122], [-0.057, 4.06, -13.066], [-4.277, 3.823, -13.238], [3.776, 8.548, -12.877], [-4.138, 6.327, -12.422], [-0.116, 6.052, -11.811], [0.092, 10.293, -11.831], [-4.173, 10.636, -11.762], [0.066, 2.164, -11.616], [-5.984, 6.273, -10.412], [-2.306, 6.181, -10.379], [2.018, 6.255, -10.362], [-2.03, 10.411, -10.332], [-2.088, 2.157, -10.223], [-6.21, 4.186, -8.89], [-6.234, 8.339, -8.877], [-2.105, 8.299, -8.893], [2.075, 8.337, -8.863], [-2.125, 4.215, -8.757], [-0.021, 8.326, -7.4], [-4.205, 4.169, -7.319], [-4.167, 8.375, -7.387], [0.02, 0.002, -7.428], [0.028, 4.173, -7.391], [-4.182, 2.056, -5.893], [-4.179, 6.286, -5.892], [-4.165, 10.456, -5.907], [0.004, 2.076, -5.917], [0.006, 6.253, -5.899], [2.087, 6.262, -4.428], [-2.087, 2.087, -4.428], [-2.087, 6.262, -4.428], [-2.087, 10.436, -4.428], [-6.262, 6.262, -4.428], [2.087, 8.349, -2.952], [-2.087, 4.174, -2.952], [-2.087, 8.349, -2.952], [-6.262, 4.174, -2.952], [2.087, 4.174, -2.952], [-4.174, 8.349, -1.476], [0.0, 0.0, -1.476], [0.0, 4.174, -1.476], [0.0, 8.349, -1.476], [-4.174, 4.174, -1.476], [-4.174, 10.436, 0.0], [0.0, 2.087, 0.0], [0.0, 6.262, 0.0], [-4.174, 2.087, 0.0], [-4.174, 6.262, 0.0], [-2.087, 6.262, 1.476], [-2.087, 10.436, 1.476], [-6.262, 6.262, 1.476], [2.087, 6.262, 1.476], [-2.087, 2.087, 1.476], [-2.087, 8.349, 2.952], [-6.262, 4.174, 2.952], [2.087, 4.174, 2.952], [2.087, 8.349, 2.952], [-2.087, 4.174, 2.952], [0.0, 4.174, 4.428], [0.0, 8.349, 4.428], [-4.174, 4.174, 4.428], [-4.174, 8.349, 4.428], [0.0, 0.0, 4.428], [0.031, 6.263, 5.91], [-4.216, 2.086, 5.898], [-4.199, 6.265, 5.895], [-4.135, 10.436, 5.907], [-0.009, 2.08, 5.914], [-6.271, 6.277, 7.404], [2.142, 6.258, 7.379], [-2.133, 2.059, 7.353], [-2.097, 6.273, 7.337], [-2.085, 10.453, 7.45], [-2.091, 4.16, 8.774], [-2.089, 8.32, 8.877], [-6.256, 4.218, 8.917], [2.123, 4.195, 8.904], [2.098, 8.342, 8.876], [0.007, 7.724, 10.289], [-4.107, 4.228, 10.354], [-0.023, 4.281, 10.311], [-4.151, 8.299, 10.451], [-0.007, 0.322, 10.415], [-4.13, 10.636, 11.976], [-1.378, 5.955, 12.083], [-4.014, 2.206, 12.118], [0.317, 2.339, 12.185], [-3.945, 6.224, 12.232], [1.889, 8.555, 12.449], [-1.406, 8.508, 12.664], [-6.109, 5.24, 13.32], [-3.892, 8.462, 13.634], [-1.725, 2.307, 13.838], [-0.172, 4.554, 13.888], [-2.102, 11.017, 13.602], [2.747, 6.268, 14.049], [0.301, 7.142, 14.085], [-3.613, 4.074, 14.099], [-1.925, 5.621, 15.505], [-3.799, 12.007, 15.285], [2.042, 4.251, 15.453], [-4.211, 2.076, 15.604], [0.592, 2.089, 15.291], [-1.58, 8.264, 15.636], [-4.433, 6.55, 15.379], [2.006, 8.686, 15.649], [-1.602, 2.276, 17.234], [-3.787, 8.454, 17.11], [-6.106, 5.115, 17.04], [0.235, 7.076, 17.18], [-3.582, 4.175, 17.191], [2.796, 6.253, 17.134], [-0.179, 4.447, 17.175], [-2.299, 10.756, 17.048], [-1.935, 5.657, 18.782], [-3.932, 11.975, 18.717], [2.042, 4.278, 18.731], [-4.185, 2.253, 18.84], [0.653, 2.046, 18.871], [-1.512, 8.347, 18.733], [-4.488, 6.474, 18.831], [1.814, 8.601, 18.794], [-1.663, 2.197, 20.462], [-3.71, 8.535, 20.296], [-5.972, 5.063, 20.655], [0.077, 7.045, 20.386], [-3.452, 4.176, 20.602], [2.723, 6.184, 20.348], [-0.254, 4.452, 20.474], [-2.214, 10.767, 20.327], [-1.823, 5.701, 22.251], [-3.982, 11.866, 21.949], [2.06, 4.157, 21.998], [-4.116, 2.16, 22.149], [0.505, 2.048, 22.072], [-1.528, 8.36, 22.041], [-4.252, 6.662, 22.084], [1.731, 8.432, 21.871]]}, "structure_relaxed_in_r2scan": {"lattice_angstrom": [[4.174, 8.349, 0.0], [-8.349, 4.174, 0.0], [-1.669, 0.1, 39.015]], "species": ["Au", "Au", "Ga", "Ga", "Au", "Ga", "Au", "Ga", "Ga", "Au", "Au", "Ga", "Au", "Ga", "Ga", "Ga", "Au", "P", "P", "P", "P", "In", "In", "In", "In", "In", "P", "P", "P", "P", "P", "In", "In", "In", "In", "In", "P", "P", "P", "P", "P", "In", "In", "In", "In", "In", "P", "P", "P", "P", "P", "In", "In", "In", "In", "In", "P", "P", "P", "P", "P", "In", "In", "In", "In", "In", "P", "P", "P", "P", "P", "In", "In", "In", "In", "In", "P", "P", "P", "P", "P", "In", "In", "In", "In", "In", "P", "P", "P", "P", "P", "In", "In", "In", "In", "In", "Ga", "Ga", "Ga", "Au", "Au", "Au", "Au", "Ga", "Ga", "Ga", "Au", "Au", "Au", "Ga", "Au", "Ga", "Ga", "Ga", "Ga", "Au", "Au", "Au", "Au", "Ga", "Ga", "Ga", "Ga", "Au", "Au", "Au", "Au", "Ga", "Ga", "Ga", "Ga", "Au", "Au", "Au", "Au", "Ga", "Ga", "Ga", "Ga", "Au", "Au", "Au", "Au", "Ga", "Ga", "Ga", "Ga", "Au", "Au", "Au", "Au"], "cartesian_positions_angstrom": [[-4.091, 10.243, -15.481], [-4.598, 2.405, -15.426], [-1.978, 8.694, -15.357], [-0.052, 1.666, -15.266], [-1.967, 3.288, -14.592], [1.862, 7.122, -15.171], [1.456, 4.507, -15.147], [-2.62, 5.725, -14.463], [-5.815, 6.596, -14.205], [-6.608, 4.124, -14.38], [1.185, 8.686, -13.338], [-3.907, 8.803, -13.302], [-1.413, 7.652, -13.127], [-0.065, 4.052, -13.087], [-4.227, 3.833, -13.233], [3.737, 8.577, -12.909], [-4.124, 6.351, -12.387], [-0.112, 6.044, -11.82], [0.109, 10.341, -11.8], [-4.188, 10.645, -11.811], [0.066, 2.162, -11.624], [-5.991, 6.28, -10.396], [-2.291, 6.184, -10.36], [2.022, 6.254, -10.379], [-2.038, 10.429, -10.356], [-2.075, 2.168, -10.21], [-6.217, 4.187, -8.892], [-6.232, 8.351, -8.879], [-2.102, 8.32, -8.905], [2.078, 8.335, -8.875], [-2.118, 4.217, -8.745], [-0.016, 8.332, -7.406], [-4.212, 4.166, -7.316], [-4.162, 8.38, -7.388], [0.017, 0.0, -7.426], [0.037, 4.177, -7.382], [-4.181, 2.057, -5.894], [-4.18, 6.288, -5.896], [-4.166, 10.458, -5.907], [0.003, 2.077, -5.919], [0.004, 6.263, -5.903], [2.087, 6.262, -4.428], [-2.087, 2.087, -4.428], [-2.087, 6.262, -4.428], [-2.087, 10.436, -4.428], [-6.262, 6.262, -4.428], [2.087, 8.349, -2.952], [-2.087, 4.174, -2.952], [-2.087, 8.349, -2.952], [-6.262, 4.174, -2.952], [2.087, 4.174, -2.952], [-4.174, 8.349, -1.476], [0.0, 0.0, -1.476], [0.0, 4.174, -1.476], [0.0, 8.349, -1.476], [-4.174, 4.174, -1.476], [-4.174, 10.436, 0.0], [0.0, 2.087, 0.0], [0.0, 6.262, 0.0], [-4.174, 2.087, 0.0], [-4.174, 6.262, 0.0], [-2.087, 6.262, 1.476], [-2.087, 10.436, 1.476], [-6.262, 6.262, 1.476], [2.087, 6.262, 1.476], [-2.087, 2.087, 1.476], [-2.087, 8.349, 2.952], [-6.262, 4.174, 2.952], [2.087, 4.174, 2.952], [2.087, 8.349, 2.952], [-2.087, 4.174, 2.952], [0.0, 4.174, 4.428], [0.0, 8.349, 4.428], [-4.174, 4.174, 4.428], [-4.174, 8.349, 4.428], [0.0, 0.0, 4.428], [0.02, 6.264, 5.905], [-4.218, 2.086, 5.891], [-4.196, 6.269, 5.9], [-4.138, 10.436, 5.908], [-0.005, 2.082, 5.911], [-6.269, 6.285, 7.405], [2.129, 6.26, 7.364], [-2.135, 2.072, 7.332], [-2.096, 6.274, 7.342], [-2.081, 10.461, 7.439], [-2.087, 4.156, 8.772], [-2.092, 8.333, 8.876], [-6.256, 4.219, 8.912], [2.101, 4.213, 8.897], [2.1, 8.349, 8.851], [0.023, 7.868, 10.295], [-4.108, 4.233, 10.341], [-0.031, 4.226, 10.325], [-4.171, 8.342, 10.435], [-0.008, 0.304, 10.402], [-4.08, 10.659, 12.027], [-1.385, 5.933, 12.024], [-4.028, 2.235, 12.141], [0.372, 2.306, 12.207], [-3.949, 6.254, 12.216], [1.906, 8.533, 12.464], [-1.42, 8.501, 12.653], [-6.072, 5.235, 13.386], [-3.884, 8.456, 13.653], [-1.699, 2.329, 13.794], [-0.163, 4.547, 13.88], [-2.078, 11.007, 13.639], [2.648, 6.157, 13.966], [0.275, 7.133, 14.092], [-3.602, 4.077, 14.051], [-1.946, 5.601, 15.526], [-3.877, 11.925, 15.282], [1.98, 4.217, 15.515], [-4.236, 2.097, 15.608], [0.543, 2.03, 15.332], [-1.561, 8.224, 15.637], [-4.484, 6.532, 15.364], [1.963, 8.695, 15.604], [-1.557, 2.247, 17.24], [-3.784, 8.424, 17.106], [-6.075, 5.079, 17.044], [0.291, 7.09, 17.214], [-3.528, 4.172, 17.19], [2.868, 6.263, 17.084], [-0.168, 4.465, 17.186], [-2.278, 10.756, 17.043], [-1.934, 5.632, 18.818], [-3.937, 11.94, 18.736], [2.029, 4.286, 18.728], [-4.239, 2.248, 18.811], [0.68, 2.014, 18.875], [-1.574, 8.303, 18.709], [-4.482, 6.495, 18.859], [1.796, 8.633, 18.82], [-1.595, 2.206, 20.459], [-3.689, 8.542, 20.355], [-5.957, 5.053, 20.65], [0.084, 7.091, 20.373], [-3.45, 4.161, 20.58], [2.746, 6.181, 20.341], [-0.222, 4.486, 20.524], [-2.221, 10.782, 20.384], [-1.882, 5.716, 22.251], [-3.986, 11.904, 22.006], [2.033, 4.197, 22.014], [-4.12, 2.168, 22.141], [0.577, 2.05, 22.123], [-1.502, 8.373, 22.084], [-4.304, 6.659, 22.144], [1.763, 8.453, 21.872]]}}, {"contact_face": "(001)", "contact_strains_percent": [-1.8, -4.7], "area_angstrom2": 104.6, "formula": "Au50Ga45In48P48", "electron_barrier_eV": 0.48, "hole_barrier_eV": 0.85, "interface_energy_J_per_m2": 0.7, "rough_electron_barriers_at_the_semiconductors_upper_and_lower_faces_from_the_field_in_its_middle_eV": [0.54, 0.42], "k_mesh": [4, 2, 1], "largest_force_eV_per_angstrom": 0.053, "relaxation_settled": true, "thickest_mixed_layer_angstrom": 0.0, "contact_atoms": 95, "contact_atoms_over_3.6_angstrom_from_the_semiconductors": 73, "structure_from_the_learned_potential": {"lattice_angstrom": [[4.174, 4.174, 0.0], [-12.523, 12.523, 0.0], [-0.732, 0.476, 40.568]], "species": ["Ga", "Ga", "Ga", "Ga", "Ga", "Ga", "Ga", "Ga", "Ga", "Ga", "Au", "Au", "Au", "Au", "Au", "Au", "Au", "Au", "Au", "Au", "In", "In", "In", "In", "In", "In", "P", "P", "P", "P", "P", "P", "In", "In", "In", "In", "In", "In", "P", "P", "P", "P", "P", "P", "In", "In", "In", "In", "In", "In", "P", "P", "P", "P", "P", "P", "In", "In", "In", "In", "In", "In", "P", "P", "P", "P", "P", "P", "In", "In", "In", "In", "In", "In", "P", "P", "P", "P", "P", "P", "In", "In", "In", "In", "In", "In", "P", "P", "P", "P", "P", "P", "In", "In", "In", "In", "In", "In", "P", "P", "P", "P", "P", "P", "In", "In", "In", "In", "In", "In", "P", "P", "P", "P", "P", "P", "Au", "Ga", "Ga", "Ga", "Ga", "Ga", "Au", "Au", "Au", "Au", "Au", "Au", "Au", "Au", "Au", "Ga", "Ga", "Ga", "Ga", "Ga", "Ga", "Ga", "Ga", "Ga", "Ga", "Au", "Au", "Au", "Au", "Au", "Au", "Au", "Au", "Au", "Au", "Ga", "Ga", "Ga", "Ga", "Ga", "Ga", "Ga", "Ga", "Ga", "Ga", "Au", "Au", "Au", "Au", "Au", "Au", "Au", "Au", "Au", "Au", "Ga", "Ga", "Ga", "Ga", "Ga", "Ga", "Ga", "Ga", "Ga", "Ga", "Au", "Au", "Au", "Au", "Au", "Au", "Au", "Au", "Au", "Au"], "cartesian_positions_angstrom": [[2.041, 2.635, -14.746], [-2.998, 7.158, -14.538], [-8.148, 12.04, -14.502], [-0.397, 5.072, -14.557], [-5.135, 10.05, -14.675], [-2.225, 10.335, -13.792], [2.3, 5.24, -13.473], [-4.965, 12.558, -13.378], [-3.603, 4.426, -13.092], [-10.691, 11.755, -13.079], [-6.511, 8.614, -12.894], [0.688, 1.5, -12.761], [-1.252, 3.506, -12.58], [-9.081, 15.587, -12.638], [-1.885, 8.199, -12.484], [-7.234, 13.471, -12.539], [-8.385, 10.745, -12.282], [0.088, 6.062, -12.262], [-4.243, 10.3, -12.19], [-4.318, 6.752, -12.089], [-2.03, 6.208, -10.453], [-10.401, 14.552, -10.507], [-6.344, 10.365, -10.448], [1.93, 6.315, -10.32], [-2.291, 10.456, -10.306], [-10.16, 10.374, -10.267], [2.104, 4.132, -8.958], [-2.082, 8.309, -8.875], [-6.25, 12.444, -8.862], [-10.421, 12.536, -8.904], [-2.096, 4.207, -8.833], [-6.293, 8.358, -8.821], [-4.185, 12.502, -7.337], [-8.342, 12.537, -7.386], [-0.027, 8.364, -7.366], [-4.17, 8.333, -7.396], [4.171, 4.179, -7.424], [0.032, 4.18, -7.405], [-8.356, 10.448, -5.906], [-8.348, 14.628, -5.921], [-4.176, 6.265, -5.893], [-4.175, 10.407, -5.892], [0.004, 2.086, -5.93], [0.01, 6.256, -5.911], [-6.262, 6.262, -4.428], [-6.262, 10.436, -4.428], [2.087, 6.262, -4.428], [-2.087, 6.262, -4.428], [-6.262, 14.611, -4.428], [-10.436, 14.611, -4.428], [-6.262, 8.349, -2.952], [-6.262, 12.524, -2.952], [-2.087, 4.174, -2.952], [-2.087, 8.349, -2.952], [-10.436, 12.524, -2.952], [2.087, 4.174, -2.952], [0.0, 8.349, -1.476], [-4.174, 8.349, -1.476], [4.174, 4.174, -1.476], [0.0, 4.174, -1.476], [-4.174, 12.524, -1.476], [-8.349, 12.524, -1.476], [-4.174, 6.262, 0.0], [-4.174, 10.436, 0.0], [0.0, 2.087, 0.0], [0.0, 6.262, 0.0], [-8.349, 10.436, 0.0], [-8.349, 14.611, 0.0], [2.087, 6.262, 1.476], [-2.087, 6.262, 1.476], [-6.262, 14.611, 1.476], [-10.436, 14.611, 1.476], [-2.087, 10.436, 1.476], [-6.262, 10.436, 1.476], [-2.087, 4.174, 2.952], [-2.087, 8.349, 2.952], [-10.436, 12.524, 2.952], [2.087, 4.174, 2.952], [-6.262, 8.349, 2.952], [-6.262, 12.524, 2.952], [4.174, 4.174, 4.428], [0.0, 4.174, 4.428], [-4.174, 12.524, 4.428], [-8.349, 12.524, 4.428], [0.0, 8.349, 4.428], [-4.174, 8.349, 4.428], [0.009, 2.08, 5.907], [0.015, 6.255, 5.88], [-8.369, 10.435, 5.926], [-8.347, 14.602, 5.919], [-4.167, 6.265, 5.882], [-4.184, 10.45, 5.907], [-6.278, 14.572, 7.434], [-10.436, 14.574, 7.398], [-2.077, 10.477, 7.36], [-6.272, 10.474, 7.401], [2.085, 6.232, 7.365], [-2.072, 6.285, 7.336], [-2.126, 4.182, 8.78], [-2.047, 8.366, 8.796], [-6.187, 8.375, 8.835], [2.087, 4.15, 8.861], [-10.47, 12.497, 8.911], [-6.31, 12.514, 8.967], [-0.064, 4.169, 10.236], [-8.281, 8.318, 10.308], [-4.169, 4.253, 10.307], [-4.09, 8.366, 10.329], [-8.374, 16.66, 10.398], [-8.445, 12.499, 10.486], [-0.034, 6.27, 11.679], [-0.221, 2.107, 11.806], [-3.755, 10.44, 11.769], [-8.241, 10.333, 11.854], [-4.063, 6.306, 11.884], [-8.632, 14.618, 11.947], [-5.978, 10.391, 12.474], [1.809, 2.612, 12.925], [-1.971, 6.493, 13.048], [1.889, 6.372, 13.123], [-6.073, 6.405, 13.247], [-9.35, 9.693, 13.819], [-7.634, 14.576, 14.15], [-2.67, 4.308, 14.461], [0.38, 1.18, 14.709], [-1.857, 8.496, 14.704], [-6.727, 8.562, 14.545], [1.847, 4.36, 14.769], [-5.124, 11.553, 14.963], [-9.699, 12.146, 14.8], [-0.384, 6.115, 15.336], [-4.372, 8.913, 15.387], [-9.835, 14.528, 15.644], [-7.528, 11.183, 15.635], [-0.474, 3.503, 15.679], [-3.229, 6.421, 15.862], [-11.163, 10.599, 16.623], [-0.543, 0.826, 17.038], [-3.321, 3.564, 16.873], [-5.819, 6.131, 16.518], [-7.971, 8.579, 16.858], [-6.368, 12.477, 17.741], [-9.257, 15.105, 18.026], [1.088, 4.856, 17.661], [-1.632, 7.611, 17.652], [-4.203, 10.197, 17.665], [-8.868, 10.772, 17.968], [-11.048, 12.682, 18.548], [-1.218, 3.088, 18.226], [-3.795, 5.643, 18.461], [-6.069, 7.836, 18.469], [-8.53, 12.964, 19.329], [1.082, 2.728, 19.363], [-1.046, 5.543, 19.092], [-3.596, 8.17, 19.249], [-6.433, 10.33, 19.157], [-5.587, 13.626, 20.074], [-8.422, 15.648, 20.43], [1.88, 5.818, 20.047], [-0.825, 8.265, 20.126], [-3.449, 10.764, 20.191], [-10.113, 11.832, 21.32], [0.228, 1.338, 21.421], [-2.448, 4.182, 20.842], [-4.978, 6.73, 21.03], [-7.419, 8.986, 21.156], [-7.642, 13.528, 21.784], [1.89, 3.855, 21.684], [-0.293, 6.129, 21.589], [-2.78, 8.733, 21.754], [-5.633, 11.359, 21.532], [-7.986, 11.078, 22.69], [-10.005, 14.098, 22.825], [-0.553, 3.526, 22.569], [-2.852, 6.158, 22.516], [-5.271, 8.893, 22.564], [-10.644, 10.906, 23.738], [-0.921, 0.541, 23.746], [-3.187, 3.374, 23.366], [-5.522, 5.947, 23.491], [-8.377, 8.06, 23.519], [-6.669, 12.618, 24.527], [-8.755, 14.916, 25.07], [0.718, 5.09, 24.236], [-1.56, 7.528, 24.289], [-3.723, 9.778, 24.446], [-8.429, 10.144, 25.119], [-11.224, 13.147, 24.985], [-1.261, 2.867, 25.117], [-3.558, 5.259, 25.046], [-6.13, 8.085, 24.919]]}, "structure_relaxed_in_r2scan": {"lattice_angstrom": [[4.174, 4.174, 0.0], [-12.523, 12.523, 0.0], [-0.76, 0.564, 40.566]], "species": ["Ga", "Ga", "Ga", "Ga", "Ga", "Ga", "Ga", "Ga", "Ga", "Ga", "Au", "Au", "Au", "Au", "Au", "Au", "Au", "Au", "Au", "Au", "In", "In", "In", "In", "In", "In", "P", "P", "P", "P", "P", "P", "In", "In", "In", "In", "In", "In", "P", "P", "P", "P", "P", "P", "In", "In", "In", "In", "In", "In", "P", "P", "P", "P", "P", "P", "In", "In", "In", "In", "In", "In", "P", "P", "P", "P", "P", "P", "In", "In", "In", "In", "In", "In", "P", "P", "P", "P", "P", "P", "In", "In", "In", "In", "In", "In", "P", "P", "P", "P", "P", "P", "In", "In", "In", "In", "In", "In", "P", "P", "P", "P", "P", "P", "In", "In", "In", "In", "In", "In", "P", "P", "P", "P", "P", "P", "Au", "Ga", "Ga", "Ga", "Ga", "Ga", "Au", "Au", "Au", "Au", "Au", "Au", "Au", "Au", "Au", "Ga", "Ga", "Ga", "Ga", "Ga", "Ga", "Ga", "Ga", "Ga", "Ga", "Au", "Au", "Au", "Au", "Au", "Au", "Au", "Au", "Au", "Au", "Ga", "Ga", "Ga", "Ga", "Ga", "Ga", "Ga", "Ga", "Ga", "Ga", "Au", "Au", "Au", "Au", "Au", "Au", "Au", "Au", "Au", "Au", "Ga", "Ga", "Ga", "Ga", "Ga", "Ga", "Ga", "Ga", "Ga", "Ga", "Au", "Au", "Au", "Au", "Au", "Au", "Au", "Au", "Au", "Au"], "cartesian_positions_angstrom": [[2.071, 2.507, -14.73], [-3.056, 7.107, -14.537], [-8.096, 12.052, -14.482], [-0.338, 4.962, -14.619], [-5.142, 10.023, -14.669], [-2.289, 10.258, -13.795], [2.301, 5.174, -13.667], [-4.957, 12.676, -13.534], [-3.604, 4.356, -13.101], [-10.663, 11.73, -13.09], [-6.418, 8.548, -12.818], [0.671, 1.448, -12.705], [-1.266, 3.422, -12.687], [-9.113, 15.573, -12.615], [-1.868, 8.127, -12.512], [-7.239, 13.49, -12.508], [-8.297, 10.724, -12.26], [0.113, 5.931, -12.264], [-4.309, 10.501, -12.212], [-4.296, 6.677, -12.08], [-2.008, 6.234, -10.43], [-10.456, 14.562, -10.466], [-6.288, 10.352, -10.378], [2.085, 6.342, -10.38], [-2.302, 10.503, -10.328], [-10.103, 10.404, -10.26], [2.088, 4.171, -8.967], [-2.1, 8.349, -8.889], [-6.248, 12.472, -8.864], [-10.419, 12.535, -8.886], [-2.114, 4.218, -8.843], [-6.297, 8.356, -8.776], [-4.195, 12.514, -7.322], [-8.339, 12.554, -7.385], [-0.035, 8.378, -7.377], [-4.169, 8.336, -7.384], [4.157, 4.182, -7.424], [0.014, 4.199, -7.411], [-8.356, 10.462, -5.9], [-8.351, 14.637, -5.915], [-4.176, 6.268, -5.886], [-4.177, 10.415, -5.885], [0.002, 2.096, -5.935], [0.004, 6.272, -5.913], [-6.262, 6.262, -4.428], [-6.262, 10.436, -4.428], [2.087, 6.262, -4.428], [-2.087, 6.262, -4.428], [-6.262, 14.611, -4.428], [-10.436, 14.611, -4.428], [-6.262, 8.349, -2.952], [-6.262, 12.524, -2.952], [-2.087, 4.174, -2.952], [-2.087, 8.349, -2.952], [-10.436, 12.524, -2.952], [2.087, 4.174, -2.952], [0.0, 8.349, -1.476], [-4.174, 8.349, -1.476], [4.174, 4.174, -1.476], [0.0, 4.174, -1.476], [-4.174, 12.524, -1.476], [-8.349, 12.524, -1.476], [-4.174, 6.262, 0.0], [-4.174, 10.436, 0.0], [0.0, 2.087, 0.0], [0.0, 6.262, 0.0], [-8.349, 10.436, 0.0], [-8.349, 14.611, 0.0], [2.087, 6.262, 1.476], [-2.087, 6.262, 1.476], [-6.262, 14.611, 1.476], [-10.436, 14.611, 1.476], [-2.087, 10.436, 1.476], [-6.262, 10.436, 1.476], [-2.087, 4.174, 2.952], [-2.087, 8.349, 2.952], [-10.436, 12.524, 2.952], [2.087, 4.174, 2.952], [-6.262, 8.349, 2.952], [-6.262, 12.524, 2.952], [4.174, 4.174, 4.428], [0.0, 4.174, 4.428], [-4.174, 12.524, 4.428], [-8.349, 12.524, 4.428], [0.0, 8.349, 4.428], [-4.174, 8.349, 4.428], [0.005, 2.083, 5.908], [0.01, 6.256, 5.886], [-8.361, 10.435, 5.922], [-8.347, 14.602, 5.916], [-4.174, 6.265, 5.887], [-4.186, 10.449, 5.908], [-6.27, 14.569, 7.422], [-10.436, 14.574, 7.395], [-2.083, 10.469, 7.366], [-6.27, 10.468, 7.406], [2.084, 6.231, 7.372], [-2.078, 6.284, 7.342], [-2.141, 4.183, 8.784], [-2.069, 8.366, 8.811], [-6.192, 8.367, 8.849], [2.106, 4.144, 8.86], [-10.466, 12.491, 8.898], [-6.307, 12.517, 8.956], [-0.055, 4.193, 10.205], [-8.287, 8.313, 10.307], [-4.189, 4.26, 10.317], [-4.103, 8.363, 10.363], [-8.354, 16.655, 10.412], [-8.438, 12.538, 10.459], [-0.038, 6.27, 11.665], [-0.214, 2.13, 11.779], [-3.772, 10.447, 11.807], [-8.255, 10.362, 11.82], [-4.076, 6.292, 11.905], [-8.631, 14.614, 11.97], [-6.004, 10.398, 12.477], [1.804, 2.67, 12.902], [-1.975, 6.364, 13.052], [1.904, 6.392, 13.057], [-6.071, 6.323, 13.303], [-9.253, 9.662, 13.822], [-7.592, 14.378, 14.171], [-2.595, 4.251, 14.495], [0.421, 1.219, 14.705], [-1.99, 8.395, 14.696], [-6.812, 8.538, 14.52], [1.89, 4.422, 14.745], [-5.152, 11.509, 15.0], [-9.766, 12.122, 14.764], [-0.33, 6.202, 15.312], [-4.451, 8.825, 15.381], [-9.79, 14.556, 15.58], [-7.559, 11.216, 15.687], [-0.404, 3.562, 15.739], [-3.17, 6.344, 15.977], [-11.096, 10.602, 16.606], [-0.673, 0.774, 16.943], [-3.316, 3.624, 16.924], [-5.732, 5.943, 16.555], [-7.967, 8.505, 16.881], [-6.365, 12.494, 17.793], [-9.19, 15.032, 17.964], [0.98, 4.973, 17.689], [-1.604, 7.595, 17.706], [-4.142, 10.144, 17.632], [-8.826, 10.709, 17.98], [-11.079, 12.72, 18.409], [-1.185, 3.012, 18.236], [-3.769, 5.612, 18.598], [-6.008, 7.788, 18.401], [-8.535, 12.918, 19.341], [1.183, 2.798, 19.317], [-1.115, 5.507, 19.172], [-3.574, 8.174, 19.288], [-6.388, 10.269, 19.122], [-5.595, 13.639, 20.092], [-8.424, 15.676, 20.375], [1.853, 5.849, 20.084], [-0.845, 8.242, 20.192], [-3.393, 10.798, 20.177], [-10.144, 11.843, 21.246], [0.18, 1.417, 21.272], [-2.483, 4.18, 20.972], [-4.985, 6.731, 21.041], [-7.441, 9.041, 21.207], [-7.658, 13.56, 21.768], [1.932, 3.848, 21.693], [-0.308, 6.119, 21.617], [-2.794, 8.768, 21.771], [-5.598, 11.364, 21.49], [-7.997, 11.13, 22.666], [-10.088, 14.036, 22.743], [-0.532, 3.546, 22.591], [-2.867, 6.225, 22.547], [-5.286, 8.865, 22.577], [-10.657, 10.917, 23.681], [-0.844, 0.67, 23.651], [-3.221, 3.365, 23.426], [-5.552, 6.003, 23.516], [-8.412, 8.083, 23.566], [-6.706, 12.632, 24.49], [-8.846, 14.963, 24.907], [0.796, 5.068, 24.216], [-1.617, 7.574, 24.378], [-3.756, 9.805, 24.427], [-8.454, 10.233, 25.11], [-11.204, 13.088, 25.008], [-1.187, 2.896, 25.095], [-3.591, 5.302, 25.058], [-6.184, 8.163, 24.977]]}}, {"contact_face": "(100)", "contact_strains_percent": [-2.8, -6.0], "area_angstrom2": 104.6, "formula": "Au49Ga40In54P48", "electron_barrier_eV": 0.46, "hole_barrier_eV": 0.88, "interface_energy_J_per_m2": 0.69, "k_mesh": [4, 2, 1], "largest_force_eV_per_angstrom": 0.064, "relaxation_settled": true, "thickest_mixed_layer_angstrom": 0.0, "contact_atoms": 89, "contact_atoms_over_3.6_angstrom_from_the_semiconductors": 60, "structure_from_the_learned_potential": {"lattice_angstrom": [[4.174, 8.349, 0.0], [-8.349, 8.349, 0.0], [-3.136, -3.48, 40.701]], "species": ["Ga", "Ga", "Ga", "Ga", "Ga", "Ga", "Ga", "Ga", "Ga", "Ga", "Au", "Au", "Au", "Au", "Au", "Au", "Au", "Au", "Au", "In", "In", "In", "In", "In", "In", "P", "P", "P", "P", "P", "P", "In", "In", "In", "In", "In", "In", "P", "P", "P", "P", "P", "P", "In", "In", "In", "In", "In", "In", "P", "P", "P", "P", "P", "P", "In", "In", "In", "In", "In", "In", "P", "P", "P", "P", "P", "P", "In", "In", "In", "In", "In", "In", "P", "P", "P", "P", "P", "P", "In", "In", "In", "In", "In", "In", "P", "P", "P", "P", "P", "P", "In", "In", "In", "In", "In", "In", "P", "P", "P", "P", "P", "P", "In", "In", "In", "In", "In", "In", "P", "P", "P", "P", "P", "P", "In", "In", "In", "In", "In", "In", "Au", "Au", "Au", "Au", "Au", "Au", "Au", "Au", "Au", "Au", "Ga", "Ga", "Ga", "Ga", "Ga", "Ga", "Ga", "Ga", "Ga", "Ga", "Au", "Au", "Au", "Au", "Au", "Au", "Au", "Au", "Au", "Au", "Ga", "Ga", "Ga", "Ga", "Ga", "Ga", "Ga", "Ga", "Ga", "Ga", "Au", "Au", "Au", "Au", "Au", "Au", "Au", "Au", "Au", "Au", "Ga", "Ga", "Ga", "Ga", "Ga", "Ga", "Ga", "Ga", "Ga", "Ga", "Au", "Au", "Au", "Au", "Au", "Au", "Au", "Au", "Au", "Au"], "cartesian_positions_angstrom": [[-4.864, 8.863, -17.543], [1.874, 7.271, -17.403], [-5.712, 12.322, -17.353], [0.87, 10.636, -16.955], [-4.175, 5.539, -16.58], [0.055, 4.857, -16.187], [0.102, 1.778, -16.146], [-3.224, 14.785, -16.107], [-0.871, 7.484, -16.089], [-3.684, 10.668, -15.825], [-3.422, 7.926, -15.631], [-1.161, 9.931, -15.504], [-1.99, 12.658, -15.34], [-6.331, 8.645, -15.271], [2.622, 5.843, -15.399], [2.237, 8.592, -15.192], [-2.109, 5.588, -14.789], [-1.991, 2.899, -14.723], [-6.167, 11.49, -14.923], [0.144, 4.128, -13.283], [-4.027, 12.559, -13.422], [-0.07, 12.507, -13.417], [0.186, 8.411, -13.406], [-4.55, 8.328, -13.2], [-8.259, 8.348, -13.326], [-4.169, 10.469, -11.84], [0.015, 6.294, -11.905], [0.003, 2.058, -11.758], [-0.012, 10.446, -11.836], [-4.215, 6.212, -11.812], [-4.152, 14.598, -11.841], [-2.082, 6.268, -10.386], [-2.094, 10.409, -10.345], [2.088, 6.271, -10.369], [-6.238, 10.458, -10.31], [-2.11, 2.094, -10.325], [-2.1, 14.585, -10.293], [2.086, 8.343, -8.869], [-2.08, 8.328, -8.87], [-6.252, 8.349, -8.856], [-2.089, 4.193, -8.877], [2.089, 4.202, -8.859], [-2.095, 12.488, -8.848], [0.002, 0.007, -7.385], [-0.006, 4.182, -7.387], [0.003, 8.341, -7.382], [0.002, 12.525, -7.384], [-4.168, 8.339, -7.379], [-4.179, 12.526, -7.368], [-0.0, 2.093, -5.912], [0.0, 6.259, -5.902], [0.004, 10.432, -5.912], [-4.173, 6.256, -5.902], [-4.174, 10.429, -5.907], [-4.173, 14.618, -5.905], [-6.262, 6.262, -4.428], [-6.262, 10.436, -4.428], [2.087, 6.262, -4.428], [-2.087, 2.087, -4.428], [-2.087, 6.262, -4.428], [-2.087, 10.436, -4.428], [-6.262, 8.349, -2.952], [2.087, 4.174, -2.952], [2.087, 8.349, -2.952], [-2.087, 4.174, -2.952], [-2.087, 8.349, -2.952], [-2.087, 12.524, -2.952], [0.0, 12.524, -1.476], [-4.174, 8.349, -1.476], [-4.174, 12.524, -1.476], [0.0, 0.0, -1.476], [0.0, 4.174, -1.476], [0.0, 8.349, -1.476], [-4.174, 6.262, 0.0], [-4.174, 10.436, 0.0], [-4.174, 14.611, 0.0], [0.0, 2.087, 0.0], [0.0, 6.262, 0.0], [0.0, 10.436, 0.0], [-2.087, 2.087, 1.476], [-2.087, 6.262, 1.476], [-2.087, 10.436, 1.476], [-2.087, 14.611, 1.476], [-6.262, 10.436, 1.476], [2.087, 6.262, 1.476], [-2.087, 4.174, 2.952], [-2.087, 8.349, 2.952], [-2.087, 12.524, 2.952], [-6.262, 8.349, 2.952], [2.087, 4.174, 2.952], [2.087, 8.349, 2.952], [0.0, 0.0, 4.428], [0.0, 4.174, 4.428], [0.0, 8.349, 4.428], [-4.174, 4.174, 4.428], [-4.174, 8.349, 4.428], [-4.174, 12.524, 4.428], [-0.004, 2.079, 5.913], [0.014, 6.261, 5.903], [-0.023, 10.434, 5.883], [-4.182, 6.272, 5.92], [-4.166, 10.429, 5.91], [-4.157, 14.613, 5.925], [-2.084, 14.612, 7.434], [-6.254, 10.366, 7.378], [2.092, 6.254, 7.386], [-2.125, 2.104, 7.348], [-2.07, 6.304, 7.37], [-2.08, 10.45, 7.394], [-2.216, 4.209, 8.816], [2.095, 8.369, 8.846], [-2.035, 8.374, 8.881], [-6.266, 12.471, 8.83], [-2.105, 12.518, 8.905], [-6.234, 8.331, 8.973], [-0.086, 3.943, 10.177], [-4.218, 12.414, 10.398], [-0.02, 0.13, 10.426], [-4.104, 8.375, 10.46], [0.08, 8.56, 10.451], [-4.259, 4.346, 10.501], [1.331, 6.026, 11.478], [1.275, 10.801, 11.874], [-4.316, 14.515, 12.109], [-3.891, 10.462, 12.273], [-0.049, 2.228, 12.282], [-3.99, 6.354, 12.373], [-1.291, 5.438, 12.3], [-1.852, 8.433, 12.466], [2.36, 8.33, 12.714], [-2.133, 12.846, 12.737], [-6.322, 7.084, 13.244], [-6.179, 9.659, 13.037], [-0.882, 10.711, 13.246], [0.933, 4.336, 13.415], [0.114, 7.373, 13.646], [-4.069, 12.062, 14.314], [-3.425, 8.567, 14.448], [-1.697, 1.865, 14.392], [-2.568, 5.079, 14.427], [3.514, 6.946, 14.576], [-0.322, 5.758, 15.684], [-1.163, 9.124, 15.67], [-1.945, 12.581, 15.736], [-6.893, 7.661, 15.828], [0.529, 2.542, 15.414], [-4.419, 6.453, 15.461], [-5.186, 10.005, 15.574], [2.384, 4.847, 15.548], [1.513, 8.139, 15.828], [0.548, 11.362, 15.463], [-2.24, 7.078, 16.79], [-2.958, 10.506, 16.83], [-3.787, 13.872, 16.913], [3.737, 8.937, 16.914], [-1.394, 3.684, 16.786], [-0.443, 12.994, 17.748], [-5.387, 8.009, 17.83], [-6.373, 11.333, 17.619], [1.258, 6.24, 17.721], [0.282, 9.612, 17.785], [-0.971, 5.577, 18.858], [-1.885, 8.938, 19.105], [-2.645, 12.34, 19.0], [-3.497, 15.634, 19.015], [-0.128, 2.294, 18.926], [-3.586, 6.651, 18.975], [-4.46, 10.138, 18.899], [-5.299, 13.286, 18.996], [2.189, 8.323, 18.976], [-2.807, 3.319, 18.944], [-0.034, 7.605, 20.2], [-0.829, 10.982, 20.183], [-1.622, 14.348, 20.211], [-6.556, 9.352, 20.177], [0.836, 4.374, 20.21], [-2.477, 5.277, 21.051], [-3.287, 8.633, 21.265], [-4.278, 11.729, 21.09], [3.185, 6.801, 21.033], [2.447, 10.156, 20.941], [-0.359, 5.989, 22.388], [-1.24, 9.298, 22.734], [-1.99, 12.266, 22.189], [-7.006, 7.544, 22.163], [0.536, 2.452, 22.049], [-4.38, 6.498, 22.264], [-5.206, 9.772, 22.517], [2.215, 4.734, 22.411], [1.383, 8.221, 22.313], [0.68, 11.497, 22.218]]}, "structure_relaxed_in_r2scan": {"lattice_angstrom": [[4.174, 8.349, 0.0], [-8.349, 8.349, 0.0], [-3.152, -3.454, 40.744]], "species": ["Ga", "Ga", "Ga", "Ga", "Ga", "Ga", "Ga", "Ga", "Ga", "Ga", "Au", "Au", "Au", "Au", "Au", "Au", "Au", "Au", "Au", "In", "In", "In", "In", "In", "In", "P", "P", "P", "P", "P", "P", "In", "In", "In", "In", "In", "In", "P", "P", "P", "P", "P", "P", "In", "In", "In", "In", "In", "In", "P", "P", "P", "P", "P", "P", "In", "In", "In", "In", "In", "In", "P", "P", "P", "P", "P", "P", "In", "In", "In", "In", "In", "In", "P", "P", "P", "P", "P", "P", "In", "In", "In", "In", "In", "In", "P", "P", "P", "P", "P", "P", "In", "In", "In", "In", "In", "In", "P", "P", "P", "P", "P", "P", "In", "In", "In", "In", "In", "In", "P", "P", "P", "P", "P", "P", "In", "In", "In", "In", "In", "In", "Au", "Au", "Au", "Au", "Au", "Au", "Au", "Au", "Au", "Au", "Ga", "Ga", "Ga", "Ga", "Ga", "Ga", "Ga", "Ga", "Ga", "Ga", "Au", "Au", "Au", "Au", "Au", "Au", "Au", "Au", "Au", "Au", "Ga", "Ga", "Ga", "Ga", "Ga", "Ga", "Ga", "Ga", "Ga", "Ga", "Au", "Au", "Au", "Au", "Au", "Au", "Au", "Au", "Au", "Au", "Ga", "Ga", "Ga", "Ga", "Ga", "Ga", "Ga", "Ga", "Ga", "Ga", "Au", "Au", "Au", "Au", "Au", "Au", "Au", "Au", "Au", "Au"], "cartesian_positions_angstrom": [[-4.866, 8.851, -17.531], [1.839, 7.289, -17.385], [-5.679, 12.284, -17.387], [0.881, 10.69, -16.932], [-4.138, 5.498, -16.586], [0.089, 4.846, -16.257], [0.082, 1.762, -16.115], [-3.271, 14.779, -16.139], [-0.844, 7.496, -16.091], [-3.706, 10.653, -15.82], [-3.408, 7.894, -15.65], [-1.168, 9.931, -15.56], [-2.017, 12.664, -15.297], [-6.34, 8.612, -15.284], [2.57, 5.813, -15.386], [2.248, 8.544, -15.142], [-2.051, 5.523, -14.884], [-1.971, 2.842, -14.679], [-6.228, 11.469, -14.958], [0.134, 4.136, -13.269], [-4.097, 12.595, -13.425], [-0.023, 12.529, -13.42], [0.184, 8.445, -13.386], [-4.566, 8.324, -13.209], [-8.23, 8.361, -13.292], [-4.174, 10.483, -11.867], [0.01, 6.306, -11.899], [0.002, 2.071, -11.737], [-0.012, 10.473, -11.823], [-4.214, 6.224, -11.807], [-4.154, 14.606, -11.817], [-2.082, 6.278, -10.385], [-2.104, 10.418, -10.352], [2.081, 6.279, -10.366], [-6.231, 10.466, -10.316], [-2.111, 2.095, -10.315], [-2.097, 14.586, -10.291], [2.083, 8.346, -8.857], [-2.085, 8.339, -8.868], [-6.249, 8.357, -8.857], [-2.088, 4.202, -8.873], [2.089, 4.207, -8.856], [-2.096, 12.492, -8.844], [0.004, 0.008, -7.387], [-0.005, 4.183, -7.388], [-0.0, 8.345, -7.382], [0.004, 12.525, -7.385], [-4.169, 8.342, -7.38], [-4.18, 12.529, -7.37], [-0.001, 2.095, -5.909], [-0.002, 6.262, -5.902], [0.002, 10.436, -5.908], [-4.174, 6.259, -5.902], [-4.175, 10.433, -5.905], [-4.173, 14.62, -5.903], [-6.262, 6.262, -4.428], [-6.262, 10.436, -4.428], [2.087, 6.262, -4.428], [-2.087, 2.087, -4.428], [-2.087, 6.262, -4.428], [-2.087, 10.436, -4.428], [-6.262, 8.349, -2.952], [2.087, 4.174, -2.952], [2.087, 8.349, -2.952], [-2.087, 4.174, -2.952], [-2.087, 8.349, -2.952], [-2.087, 12.524, -2.952], [0.0, 12.524, -1.476], [-4.174, 8.349, -1.476], [-4.174, 12.524, -1.476], [0.0, 0.0, -1.476], [0.0, 4.174, -1.476], [0.0, 8.349, -1.476], [-4.174, 6.262, 0.0], [-4.174, 10.436, 0.0], [-4.174, 14.611, 0.0], [0.0, 2.087, 0.0], [0.0, 6.262, 0.0], [0.0, 10.436, 0.0], [-2.087, 2.087, 1.476], [-2.087, 6.262, 1.476], [-2.087, 10.436, 1.476], [-2.087, 14.611, 1.476], [-6.262, 10.436, 1.476], [2.087, 6.262, 1.476], [-2.087, 4.174, 2.952], [-2.087, 8.349, 2.952], [-2.087, 12.524, 2.952], [-6.262, 8.349, 2.952], [2.087, 4.174, 2.952], [2.087, 8.349, 2.952], [0.0, 0.0, 4.428], [0.0, 4.174, 4.428], [0.0, 8.349, 4.428], [-4.174, 4.174, 4.428], [-4.174, 8.349, 4.428], [-4.174, 12.524, 4.428], [-0.016, 2.08, 5.91], [0.024, 6.263, 5.891], [-0.022, 10.436, 5.878], [-4.192, 6.271, 5.909], [-4.174, 10.431, 5.903], [-4.16, 14.614, 5.922], [-2.086, 14.606, 7.434], [-6.265, 10.357, 7.37], [2.094, 6.26, 7.392], [-2.132, 2.112, 7.36], [-2.069, 6.307, 7.338], [-2.084, 10.447, 7.38], [-2.202, 4.229, 8.803], [2.093, 8.376, 8.866], [-2.047, 8.366, 8.843], [-6.274, 12.46, 8.807], [-2.071, 12.505, 8.895], [-6.236, 8.33, 8.961], [-0.082, 4.013, 10.186], [-4.204, 12.473, 10.336], [-0.013, 0.108, 10.426], [-4.094, 8.352, 10.436], [0.028, 8.566, 10.42], [-4.22, 4.346, 10.507], [1.291, 6.073, 11.497], [1.267, 10.746, 11.85], [-4.329, 14.505, 12.094], [-3.882, 10.482, 12.201], [-0.041, 2.241, 12.26], [-3.995, 6.373, 12.386], [-1.299, 5.45, 12.335], [-1.846, 8.479, 12.481], [2.408, 8.329, 12.752], [-2.14, 12.858, 12.759], [-6.332, 7.075, 13.305], [-6.157, 9.63, 12.955], [-0.852, 10.74, 13.274], [0.942, 4.334, 13.435], [0.13, 7.399, 13.637], [-4.094, 12.064, 14.267], [-3.432, 8.497, 14.462], [-1.718, 1.92, 14.366], [-2.61, 5.068, 14.423], [3.554, 6.9, 14.589], [-0.335, 5.748, 15.648], [-1.184, 9.119, 15.677], [-1.979, 12.557, 15.71], [-6.896, 7.657, 15.868], [0.511, 2.529, 15.425], [-4.425, 6.42, 15.532], [-5.193, 9.988, 15.52], [2.389, 4.838, 15.562], [1.531, 8.153, 15.799], [0.541, 11.363, 15.521], [-2.22, 7.072, 16.824], [-2.978, 10.492, 16.864], [-3.786, 13.859, 16.944], [3.73, 8.946, 16.949], [-1.367, 3.672, 16.837], [-0.419, 12.969, 17.714], [-5.374, 7.999, 17.854], [-6.353, 11.336, 17.616], [1.255, 6.239, 17.69], [0.318, 9.613, 17.78], [-0.966, 5.556, 18.82], [-1.861, 8.917, 19.022], [-2.636, 12.329, 18.968], [-3.481, 15.67, 18.998], [-0.109, 2.286, 18.973], [-3.587, 6.626, 19.008], [-4.466, 10.129, 18.961], [-5.31, 13.314, 19.011], [2.175, 8.296, 19.006], [-2.816, 3.301, 18.996], [-0.057, 7.568, 20.216], [-0.859, 10.943, 20.203], [-1.629, 14.335, 20.213], [-6.57, 9.365, 20.236], [0.822, 4.382, 20.226], [-2.435, 5.28, 21.035], [-3.311, 8.621, 21.178], [-4.288, 11.766, 21.098], [3.23, 6.796, 21.037], [2.471, 10.169, 20.989], [-0.375, 6.016, 22.464], [-1.252, 9.314, 22.689], [-1.995, 12.332, 22.197], [-6.957, 7.528, 22.21], [0.548, 2.501, 22.147], [-4.338, 6.498, 22.278], [-5.174, 9.778, 22.576], [2.207, 4.763, 22.434], [1.398, 8.201, 22.312], [0.662, 11.52, 22.231]]}}], "notes_on_the_results": {"notes": ["in cell 1 the two interfaces together are rich in the semiconductor's anions, as the search could choose among a face's endings and add atoms; a real contact with fewer to draw on could have another barrier", "the search could add or remove atoms at the chemical potentials given, as if from a reservoir, and the interface energy includes what that gained; had the two crystals been their only source, with pure elements left over, the same cells would give 0.83 J/m², or less if those elements reacted in turn"]}, "run_times": ["structure search with the learned potential PET-MAD, 4 runs (151 to 191 atoms): 947 to 1,333 s each on 16 vCPUs (AMD EPYC).", "r²SCAN relaxation in our DFT code, 2 runs (151 to 185 atoms): 208 to 241 s each on 16 vCPUs (AMD EPYC).", "r²SCAN single point in our DFT code (185 atoms): 529 s on 60 vCPUs (Intel Xeon).", "r²SCAN single point in our DFT code, 3 runs (151 to 191 atoms): 144 to 296 s each on 60 vCPUs (AMD EPYC, Intel Xeon).", "r²SCAN relaxation in our DFT code, 2 runs (191 atoms): 220 to 472 s each on 60 vCPUs (Intel Xeon)."]}